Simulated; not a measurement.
{"formula": "Ba3Ti3O8", "space_group": "P-1", "property": "magnetic ordering temperature, exchange couplings and magnons", "method": {"name": "r²SCAN linear response, with a classical Monte Carlo", "program": "The DFT code and UppASD 6.0.2", "known_error": "On insulators it came within a fifth of the measured ordering temperature for 10 of 16 in our first test, but within a quarter for only 3 of 11 in a second, where it gave 0.5 to 5 times the measured one."}, "notes": ["These values belong to the calculated collinear order, which may well not be the real one, and another order would have others.", "The spins are turned slightly, with all the electrons free to relax, and the energy is mapped on E = −Σ J e·e over pairs of unit vectors, so a positive J favours parallel spins.", "The response is on a k-mesh of 270 points, with 292 empty bands and a smearing of 0.1 eV.", "The response leaves out the U with which the crystal was relaxed.", "The Curie–Weiss temperature is much rougher than an ordering temperature, and can have the wrong sign where couplings compete.", "An element's sites are numbered as they come in the structure.", "The remaining notes are on the crystal's structure and ground state.", "r²SCAN+U can choose the wrong magnetic order, or give one to a crystal that really has none.", "A U can give moments to a compound with one d electron that really has none, as it does the metal SrVO₃, and VO₂, whose ions really pair.", "With a U, an order of the d orbitals can distort a crystal far more than it really does."], "caution": "The crystal's structure or ground state is in some doubt; see the notes after the results.", "values": {"neel_temperature_K": null}, "structure": {"cell": {"a": 5.642, "b": 5.744, "c": 6.998, "alpha": 87.88, "beta": 89.24, "gamma": 61.1}, "sites": [["Ba", "1a", 0, 0, 0], ["Ba", "2i", 0.3364, 0.3288, 0.6694], ["Ti", "1b", 0, 0, 0.5], ["Ti", "2i", 0.3194, 0.3631, 0.1847], ["O", "1c", 0, 0.5, 0], ["O", "1e", 0.5, 0.5, 0], ["O", "2i", 0.1682, 0.6586, 0.335], ["O", "2i", 0.1685, 0.161, 0.3252], ["O", "2i", 0.3476, 0.8353, 0.6795]], "relaxed_in": "r²SCAN+U (U = 1.4 eV on Ti)", "starting_structure": "a calculated one from the Materials Project"}, "ground_state": {"method": "r²SCAN+U", "program": "dft", "energy_above_hull_meV_per_atom": 23, "magnetic_order": "antiferromagnetic"}, "notes_on_the_results": {"notes": ["Since this calculation closes the gap, none of the figures below is given as a value.", "In this calculation it is a metal, although the ground state has a gap, so what follows are a metal's couplings and may be far from the insulator's. Its spins are Ti1 1.17 μB, with what they induce around them.", "The chief couplings in meV, each with the first atom's number of such neighbours and how their spins lie: Ti1–Ti1 +0.23 (2 at 5.64 Å, opposed), +1.51 (2 at 5.74 Å, parallel), −6.06 (2 at 5.79 Å, opposed), +0.32 (2 at 7.00 Å, opposed), +0.34 (2 at 8.93 Å, parallel), +0.54 (2 at 9.22 Å, opposed). They are chosen by strength, number and nearness, and the strongest left out is Ti1–Ti1 −1.58 (2 at 11.58 Å, parallel).", "All of one atom's couplings add up to: Ti1 +12.0 meV. In such a sum each counts as positive where it favours this order. The model fades them out between 7 and 14 Å, and each sum is of the faded ones, though the chief couplings are given whole. In the model, parallel spins lie 8.8 meV per spin above this order, with the structure held.", "Cooled in UppASD, the model ends in another collinear order, 1.3 meV per spin below this order. That gain is 18.2% of the cooled state's energy. In that state the Ti1–Ti1 pairs at 7.00 Å that are opposed in this order have a mean cosine of +1.00, and the Ti1–Ti1 pairs at 9.22 Å that are opposed in this order have a mean cosine of +1.00.", "In a classical Monte Carlo (UppASD) the cooled state orders at 29 K, against 57 K in mean field. That state isn't the collinear order that was calculated. Couplings from small turns may not hold so far from the calculated order, so they suggest only that turning some spins would lower it. In one direction the order has next to no stiffness, so the Monte Carlo's figure depends much on the shape of the sample that was simulated, and isn't given as a value. The Curie–Weiss temperature is −22 K.", "The remaining notes are on the crystal's structure and ground state.", "The crystal's relaxation began in space group C2/m with 14 atoms in the primitive cell, and didn't keep that symmetry.", "The lowest calculated mixture of competing phases rests on the fitted energy of Ti, with which that metal's compounds are usually off by 0.1 eV for each of its atoms, and seldom by over 0.3. Alloys and other metal-rich compounds of Ti are left out in r²SCAN+U, and one of them might lower the mixture."]}, "run_times": {"this_property": ["r²SCAN single point (28 atoms, 45 k-points, spin-polarised, light settings): 35 s on 16 vCPUs (AMD EPYC).", "r²SCAN single point with exchange couplings (28 atoms, 270 k-points, spin-polarised): 3.2 h on 32 vCPUs (Intel Xeon).", "UppASD, classical Heisenberg Monte Carlo temperature scan with the model's ground state (2 spins and 58 couplings per cell, supercells of some thousands of spins): 24 s on 16 vCPUs (Intel Xeon).", "Together these used 103 vCPU-hours."]}}